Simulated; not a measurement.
{"formula": "Ba4Gd2Cd3S10", "space_group": "Cmc2_1", "property": "magnetic ground state among collinear orders", "method": {"name": "r²SCAN+rVV10", "program": "dft", "known_error": "On compounds whose moments are Gd's in our tests, it told rightly whether a magnet has a net moment or is an antiferromagnet in 74 of 88, and gave a net moment to 14 of the 68 antiferromagnets. Its competing phases and elements may have used any of our builds. Put on one zero, their energies agreed within 0.13 meV per atom in nine of ten, but about one magnetic run in fifty ended in another state."}, "notes": ["The moments are spins alone, and a site's is that within a sphere whose radius is about 0.4 of its atom's shortest bond.", "A label such as Gd1 counts that element's sites, in the structure's order.", "The gap in r²SCAN+rVV10 is typically 20 to 30% too narrow, by our tests."], "caution": "Some of these results are doubtful; see the notes after them.", "structure": {"cell": {"a": 4.17, "b": 17.93, "c": 26.639}, "sites": [["Ba", "4a", 0, 0.0757, 0], ["Ba", "4a", 0, 0.0971, 0.1822], ["Ba", "4a", 0, 0.3369, 0.9538], ["Ba", "4a", 0, 0.3397, 0.2349], ["Gd", "4a", 0, 0.004, 0.3432], ["Gd", "4a", 0, 0.4196, 0.0974], ["Cd", "4a", 0, 0.2813, 0.5748], ["Cd", "4a", 0, 0.3369, 0.8052], ["Cd", "4a", 0, 0.3435, 0.3874], ["S", "4a", 0, 0.076, 0.6653], ["S", "4a", 0, 0.0917, 0.5272], ["S", "4a", 0, 0.1523, 0.8332], ["S", "4a", 0, 0.1578, 0.3617], ["S", "4a", 0, 0.2662, 0.1116], ["S", "4a", 0, 0.2865, 0.7207], ["S", "4a", 0, 0.2926, 0.4752], ["S", "4a", 0, 0.4265, 0.5902], ["S", "4a", 0, 0.4819, 0.7758], ["S", "4a", 0, 0.4888, 0.4145]], "relaxed_in": "r²SCAN+rVV10", "starting_structure": "a calculated one from the Materials Project"}, "values": {"magnetic_order": "antiferromagnetic", "kind_of_order_is_decided_in_this_method": false, "net_moment_μB_per_formula_unit": 0.0, "site_moments_μB": {"Gd1": [6.96, -6.96], "Gd2": [6.96, -6.96]}, "list_of_orders": [{"order": "the ground state's order (spins opposed in all of the Gd1–Gd1 pairs at 4.17 Å, half of the Gd1–Gd2 pairs at 7.04 Å, half at 7.22 Å and half of the Gd1–Gd1 pairs at 9.20 Å)", "energy_meV_per_magnetic_atom": -1.1}, {"order": "spins opposed in none of the Gd1–Gd1 pairs at 4.17 Å, all of the Gd1–Gd2 pairs at 7.04 Å, all at 7.22 Å and none of the Gd1–Gd1 pairs at 9.20 Å", "energy_meV_per_magnetic_atom": 0.0}, {"order": "spins opposed in none of the Gd1–Gd1 pairs at 4.17 Å, all of the Gd1–Gd2 pairs at 7.04 Å, none at 7.22 Å and none of the Gd1–Gd1 pairs at 9.20 Å", "energy_meV_per_magnetic_atom": 0.0}, {"order": "parallel spins", "energy_meV_per_magnetic_atom": 0}]}, "ground_state": {"method": "r²SCAN+rVV10", "program": "dft", "energy_above_hull_meV_per_atom": 7}, "notes_on_the_results": {"notes": ["By their coarse meshes of k-points, the list's energies can be several meV off.", "The magnetic order is undecided, since the lowest states are too close to rank with confidence. One of them has a net moment of 7.0 μB per formula unit, and the values are for another. Spins are opposed in all of the Gd1–Gd1 pairs at 4.17 Å and in all of the Gd2–Gd2 pairs at 4.17 Å.", "This is the lowest state found from ten collinear starts. The list's distances and energies, per Gd, are from rougher runs with fewer k-points, on the structure relaxed from parallel spins. With the full k-points, and relaxed only where that promised a gain, this state lies 1.1 meV per Gd below parallel spins. Relaxing this order promised next to no gain, so its structure is the one to which the parallel start relaxed. In the rougher runs, an opposed order at −1.1 meV per Gd has a gap in r²SCAN+rVV10 that is 0.19 eV wider than parallel spins'. The list leaves out further states, from 0.0 up."]}}